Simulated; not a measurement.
{"formula": "PbScPuO6", "space_group": "P-31c", "property": "magnetic ground state among collinear orders", "method": {"name": "r²SCAN+U (U = 1 eV on Pu)", "program": "dft", "known_error": "Our tests don't give its error for the magnetic order of a compound of Np or Pu, and it can choose the wrong order, or give one to a crystal that really has none."}, "notes": ["The moments are spins alone, and a site's is that within a sphere whose radius is about 0.4 of its atom's shortest bond.", "The values with spin–orbit coupling rest on a further run, with no atom moved and the spins started along c. All the others leave it out. A small change in an actinide's spin doesn't show that the coupling matters little.", "The moments on plutonium are the spins alone, without the orbital moment, which opposes the spin and is usually as large or larger. The real moments on plutonium, and their order, may be quite different, or they may vanish.", "With spin–orbit coupling a gap in r²SCAN+U is usually too narrow, so it needn't be nearer the real one than the gap without.", "The nearest spins form triangles, whose three spins can't all be opposed. So a non-collinear order, which this search leaves out, may be lower."], "caution": "Some of these results are doubtful; see the notes after them.", "structure": {"cell": {"a": 5.532, "c": 10.359}, "sites": [["Pb", "2b", 0, 0, 0], ["Sc", "2c", "1/3", "2/3", 0.25], ["Pu", "2d", "2/3", "1/3", 0.25], ["O", "12i", 0.015, 0.3771, 0.6458]], "relaxed_in": "r²SCAN+U (U = 1 eV on Pu)", "starting_structure": "a calculated one from the Alexandria database"}, "values": {"magnetic_order": "antiferromagnetic", "kind_of_order_is_decided_in_this_method": true, "net_moment_μB_per_formula_unit": 0.0, "site_moments_μB": {"Pu": [1.27, -1.27], "O": [0.08, -0.08]}, "with_spin_orbit": {"sizes_of_spin_moments_μB": {"Pu": 1.14}}, "without_it_on_the_same_k_points": {"sizes_of_spin_moments_μB": {"Pu": 1.27}}, "list_of_orders": [{"order": "the ground state's order (spins opposed in 2/3 of the Pu–Pu pairs at 5.53 Å and 1/3 at 6.09 Å)", "energy_meV_per_magnetic_atom": -0.8}, {"order": "spins opposed in none of the Pu–Pu pairs at 5.53 Å and all at 6.09 Å", "energy_meV_per_magnetic_atom": -0.5}, {"order": "spins opposed in 2/3 of the Pu–Pu pairs at 5.53 Å and half at 6.09 Å", "energy_meV_per_magnetic_atom": -0.5}, {"order": "spins opposed in none of the Pu–Pu pairs at 5.53 Å and half at 6.09 Å", "energy_meV_per_magnetic_atom": -0.3}, {"order": "parallel spins", "energy_meV_per_magnetic_atom": 0}]}, "ground_state": {"method": "r²SCAN+U", "program": "dft", "energy_above_hull_meV_per_atom": 150}, "notes_on_the_results": {"notes": ["By their coarse meshes of k-points, the list's energies can be several meV off.", "The lowest orders that were compared lie within 1 meV per magnetic atom of each other, so in this method the crystal would order only below about 10 K, if at all, unless other pairs of spins couple more strongly.", "Spins are opposed in 2/3 of the Pu–Pu pairs at 5.53 Å and in 1/3 at 6.09 Å. The spins form (100) layers 1.6 to 3.2 Å apart, two up and two down.", "This is the lowest state found from seven collinear starts. The list's distances and energies, per Pu, are from rougher runs with fewer k-points, on the structure relaxed from parallel spins. With the full k-points, and relaxed only where that promised a gain, this state lies 0.8 meV per Pu below parallel spins. Relaxing this order promised next to no gain, so its structure is the one to which the parallel start relaxed. The list leaves out further states, from −0.1 up.", "The electrons with a U may settle in several states, and this is the lowest that a search found in this cell.", "The ground state's band edges weren't searched for again with spin–orbit coupling, so its gap with that may be too wide."]}}